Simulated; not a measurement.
{"formula": "C12H10Cl2CsN2O4", "space_group": "P-1", "property": "one free layer's structure and bands, and the energy to peel it off the crystal", "method": {"name": "r²SCAN+rVV10, with HSE06 for the gap that is marked so", "program": "dft", "known_error": "In our tests its exfoliation energies lay within the wide scatter of measurements for three crystals and 35% under the one measurement for a fourth, the gaps of 11 monolayers were on average a fifth narrower than tunnelling spectra give on a substrate (which itself narrows them), and the ionisation energies of three dichalcogenides were within 0.15 eV of the usual values on a substrate, so that with the narrow gaps their affinities came out 0.4 to 0.6 eV too large, while wide-gap BN's ionisation energy was 1.5 eV too small. Those tests were all without HSE06."}, "notes": ["Here k is in the reciprocal vectors of the layer's cell.", "The layer's values leave out spin–orbit coupling.", "The shortest contact between the crystal's layers is N–H.", "The layer was relaxed with about 14 Å of vacuum between its images, keeping its symmetry, and wasn't tested for distortions or unstable vibrations. Its cell is converged to about 0.3% by its stress, with any steps made between relaxations in fixed cells.", "The space group and the ground state are the bulk crystal's, as are the sizes of the errors in the later notes, though their warnings about the method hold for the layer too."], "caution": "Some of these results are doubtful; see the notes after them.", "structure": {"free_layer": {"layer_group_in_its_standard_setting": "p-1", "cell": {"a": 5.995, "b": 10.608, "gamma": 90.38}, "columns": ["element", "x", "y", "height_Å"], "atoms": [["Cs", 0.7646, 0.5812, -1.45], ["Cs", 0.2354, 0.4188, 1.45], ["C", 0.6498, 0.4636, -5.764], ["C", 0.311, 0.3252, -5.195], ["C", 0.826, 0.5519, -5.191], ["C", 0.4628, 0.4322, -4.812], ["C", 0.751, 0.2147, -2.34], ["C", 0.7617, 0.9444, -2.221], ["C", 0.2428, 0.9717, -1.413], ["C", 0.2535, 0.843, -1.366], ["C", 0.7524, 0.1503, -1.104], ["C", 0.7637, 0.0197, -1.053], ["C", 0.2295, 0.0485, -0.203], ["C", 0.2596, 0.7736, -0.103], ["C", 0.7404, 0.2264, 0.103], ["C", 0.7705, 0.9516, 0.203], ["C", 0.2364, 0.9802, 1.053], ["C", 0.2476, 0.8497, 1.104], ["C", 0.7464, 0.157, 1.366], ["C", 0.7572, 0.0283, 1.413], ["C", 0.2383, 0.0556, 2.221], ["C", 0.249, 0.7853, 2.34], ["C", 0.5372, 0.5678, 4.812], ["C", 0.174, 0.4481, 5.191], ["C", 0.689, 0.6748, 5.195], ["C", 0.3502, 0.5364, 5.764], ["O", 0.4358, 0.492, -3.783], ["O", 0.1887, 0.3977, -1.619], ["O", 0.2156, 0.1656, -0.234], ["O", 0.2794, 0.6575, -0.072], ["O", 0.7206, 0.3425, 0.072], ["O", 0.7844, 0.8344, 0.234], ["O", 0.8113, 0.6024, 1.619], ["O", 0.5642, 0.508, 3.783], ["N", 0.7537, 0.2673, -3.355], ["N", 0.7593, 0.8795, -3.152], ["N", 0.2407, 0.1205, 3.152], ["N", 0.2463, 0.7327, 3.355], ["H", 0.5711, 0.5045, -6.654], ["H", 0.2583, 0.3338, -6.237], ["H", 0.722, 0.3745, -6.098], ["H", 0.9492, 0.5768, -5.951], ["H", 0.4063, 0.238, -5.117], ["H", 0.7527, 0.6389, -4.819], ["H", 0.1661, 0.3197, -4.54], ["H", 0.9137, 0.506, -4.37], ["H", 0.2719, 0.4245, -2.406], ["H", 0.2086, 0.3074, -1.54], ["H", 0.7914, 0.6926, 1.54], ["H", 0.7281, 0.5755, 2.406], ["H", 0.0862, 0.494, 4.37], ["H", 0.8339, 0.6803, 4.54], ["H", 0.2473, 0.3611, 4.819], ["H", 0.5937, 0.762, 5.117], ["H", 0.0508, 0.4232, 5.951], ["H", 0.278, 0.6254, 6.098], ["H", 0.7417, 0.6662, 6.237], ["H", 0.4289, 0.4955, 6.654], ["Cl", 0.2491, 0.0535, -2.884], ["Cl", 0.2665, 0.7526, -2.775], ["Cl", 0.7335, 0.2474, 2.775], ["Cl", 0.7509, 0.9465, 2.884]], "relaxed_in": "r²SCAN+rVV10"}, "bulk_crystal": {"cell": {"a": 5.947, "b": 10.595, "c": 12.365, "alpha": 108.86, "beta": 92.58, "gamma": 90.78}, "sites": [["Cs", "2i", 0.252, 0.4687, 0.1254], ["C", "2i", 0.2289, 0.0425, 0.9828], ["C", "2i", 0.21, 0.6124, 0.4448], ["C", "2i", 0.2315, 0.9269, 0.879], ["C", "2i", 0.2453, 0.014, 0.0899], ["C", "2i", 0.2417, 0.7995, 0.8825], ["C", "2i", 0.2551, 0.1266, 0.1902], ["C", "2i", 0.2566, 0.8848, 0.0939], ["C", "2i", 0.2579, 0.1625, 0.5456], ["C", "2i", 0.2572, 0.7701, 0.9903], ["C", "2i", 0.2702, 0.8605, 0.1998], ["C", "2i", 0.3885, 0.7226, 0.4922], ["C", "2i", 0.4221, 0.2792, 0.5841], ["O", "2i", 0.1841, 0.3475, 0.8607], ["O", "2i", 0.2158, 0.159, 0.9807], ["O", "2i", 0.275, 0.6546, -0.0076], ["O", "2i", 0.4001, 0.3721, 0.6725], ["N", "2i", 0.2614, 0.2211, 0.2703], ["N", "2i", 0.2791, 0.8421, 0.2872], ["H", "2i", 0.088, 0.6164, 0.5091], ["H", "2i", 0.1178, 0.624, 0.3703], ["H", "2i", 0.1207, 0.1752, 0.6034], ["H", "2i", 0.1917, 0.1493, 0.4585], ["H", "2i", 0.2015, 0.2588, 0.8657], ["H", "2i", 0.2504, 0.3475, 0.7899], ["H", "2i", 0.2836, 0.5138, 0.4195], ["H", "2i", 0.3147, 0.8211, 0.5125], ["H", "2i", 0.3474, 0.0718, 0.5418], ["H", "2i", 0.4664, 0.7203, 0.5736], ["Cl", "2i", 0.2265, 0.9627, 0.7536], ["Cl", "2i", 0.2422, 0.6634, 0.7618]], "relaxed_in": "r²SCAN+rVV10", "starting_structure": "a measured one from the Crystallography Open Database"}}, "values": {"exfoliation_energy_meV_per_Å2": 14.1, "exfoliation_energy_meV_per_atom": 14, "layer_band_gap_eV": 0.52, "layer_gap_is_direct": null, "layer_least_direct_gap_eV": 0.53, "layer_least_direct_gap_at": "k = (0.5, 0)", "layer_band_gap_hse06_eV": 0.75, "layer_ionisation_energy_eV": 4.68, "layer_electron_affinity_eV": 4.16, "layer_magnetic_order": "none", "layer_thickness_between_outermost_nuclei_Å": 13.31, "layer_strain_when_freed_percent": {"least": 0.0, "greatest": 0.9}, "layer_spacing_in_the_crystal_Å": 11.68, "shortest_contact_between_layers_Å": 2.38}, "ground_state": {"method": "r²SCAN+rVV10", "program": "dft", "energy_above_hull_meV_per_atom": 339, "magnetic_order": "none"}, "notes_on_the_results": {"notes": ["The layer's gap comes out indirect, with its valence top at k = (0.5, −0.5) and its conduction bottom at k = (0.5, 0), but by under 0.1 eV, too little for the method to settle.", "In HSE06, by the DFT code, at the same positions and without spin–orbit coupling, the layer's gap is 0.75 eV, direct or nearly so. The crystal's gap in HSE06 is 0.77 eV.", "The remaining notes are on the crystal's structure and ground state.", "At its size, the gap in r²SCAN+rVV10 is typically 20 to 40% too narrow, by our tests, and can be under half the real one."]}, "run_times": {"this_property": ["r²SCAN+rVV10 single point, 11 runs (62 atoms): from 24 s (18 k-points, cell with vacuum) to 34 s (72 k-points) on 16 vCPUs, summing to 5.3 min.", "r²SCAN+rVV10 relaxation in a fixed cell, 7 runs (62 atoms): from 61 s (18 k-points, cell with vacuum, 11 steps) to 2.1 min (72 k-points, 17 steps) on 16 vCPUs (AMD EPYC), summing to 9.6 min.", "r²SCAN+rVV10 single point with band energies, 2 runs (62 atoms, 18 k-points, cell with vacuum): 41 s (bands at 28 k-points) and 90 s (bands at 63 k-points) on 16 vCPUs (AMD EPYC).", "HSE06 single point with band energies, 2 runs (62 atoms, bands at 3 k-points): 39 s (12 k-points) and 55 s (6 k-points, cell with vacuum) on 32 vCPUs (AMD EPYC).", "Together these used 5.4 vCPU-hours."]}}